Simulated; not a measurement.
{"material": "amorphous Ta₈₅Ga₈Zr₇ oxide", "family": "optical oxide films and glasses", "design": {"base": "Ta", "second": "Ga", "second_percent": 8, "third": "Zr", "third_percent": 7, "fourth": null, "fourth_percent": 0}, "nominal_atomic_percent": {"Ga": 2.36, "O": 70.46, "Ta": 25.11, "Zr": 2.07}, "method": "One cell of this glass, which learned potentials quenched from the melt and DFT then relaxed. One cell's values scatter about the glass's. Springs kept the hot anions from pairing. So fast a quench leaves more disorder than a real glass has, and the composition may really crystallise or unmix. VASP then calculated the cells in r²SCAN+rVV10 at one k-point, without spin. A cell counts as relaxed if no force is over 0.15 eV/Å. A learned potential proposes how the ions follow a strain or a field, and directions in which it slides are pinned. That can leave one cell's modulus a fifth too high. The moduli are Voigt's averages, an upper bound. Neighbours are counted within 1.32 times the cation's usual distance to its three nearest anions, and their means are over the cations. The mean bond length averages each kind of bond's median. The formation energy is from the elements' crystals and molecules, whose runs had their own cutoff and k-meshes, with no correction. The electrons' responses are plain r²SCAN's. The spectrum is of independent electrons on a finer mesh, with the empty bands raised by HSE06's shift. Tauc's line is fitted where α is 30,000 to 200,000 per cm, and no gap is given where it ends well below the cells' lowest transitions. The index is at 633 nm, from ε∞ in a finite field, with that spectrum's dispersion.", "check_against_measurements": {"summary": "Against measurements on dense films and bulk glasses of oxides and oxynitrides, this method's mean error, and its root-mean-square error in a change, were: density 1% low and 5% (45 cases); Young's modulus 18% low and 21% (29 cases); index 1% high and 3% (34 cases); dielectric constant κ 3% low and 37% (76 cases); Tauc gap 13% low and 23% (31 cases, and 1 with no value). Over amorphous materials of all sorts, they were 1% high and 2% for 50 bond lengths, and 1% high and 13% for 53 coordination numbers. No formation energy or thermal conductivity was compared.", "properties": {"density": {"bar": "met", "least_change_taken_as_resolved": "12%"}, "Young's modulus": {"bar": "missed, with an error in a change of 21% (23% among films), against a bar of 11% and 64% for predicting no change", "least_change_taken_as_resolved": "26%"}, "refractive index": {"bar": "missed, with an error in a change of 4.1% among films, against a bar of 3.5% and 19% for predicting no change", "least_change_taken_as_resolved": "7%"}, "dielectric constant κ": {"bar": "missed, with an error in a change of 37% (45% among films), against a bar of 15% and 90% for predicting no change", "least_change_taken_as_resolved": "57%"}, "Tauc gap": {"bar": "missed, with an error in a change of 23%, against a bar of 9% and 39% for predicting no change", "least_change_taken_as_resolved": "26%"}, "mean bond length": {"bar": "missed, with an error in a change of 2.7% among films, against a bar of 2% and 22% for predicting no change", "least_change_taken_as_resolved": "4%"}, "mean coordination number": {"bar": "missed, with an error in a change of 13% (15% among films), against a bar of 10% and 69% for predicting no change", "least_change_taken_as_resolved": "17%"}}}, "atoms_in_the_cell": {"Ga": 2, "O": 72, "Ta": 26, "Zr": 2}, "density_g_per_cm3": 7.144, "youngs_modulus_gpa": 96.885, "mean_coordination": 5.8, "mean_bond_length_angstrom": 1.981, "formation_energy_ev_per_atom": -2.988, "static_dielectric_constant": 18.916, "refractive_index": 2.082, "tauc_gap_ev": 4.595, "bulk_modulus_gpa": 78.108, "shear_modulus_gpa": 37.457, "electronic_dielectric_constant": 4.156, "hse06_gap_between_levels_at_gamma_ev": 4.337, "failures": [], "structure_from_the_learned_potential": {"cubic_cell_side_angstrom": 11.305, "positions_angstrom": {"Ga": [[1.127, 4.686, 8.736], [5.947, 6.948, 3.89]], "O": [[2.438, 1.475, 0.825], [0.044, 2.987, 5.077], [0.646, 8.835, 3.322], [6.306, 4.442, 0.165], [7.732, 7.444, 4.169], [6.754, 4.208, 6.18], [8.308, 9.966, 3.565], [0.905, 0.752, 9.947], [10.335, 1.196, 7.932], [6.037, 10.129, 9.649], [1.998, 9.161, 5.953], [2.054, 6.022, 9.529], [9.506, 3.078, 6.691], [8.836, 4.265, 4.669], [4.611, 3.001, 2.873], [7.926, 10.489, 6.885], [5.209, 3.926, 8.475], [3.009, 1.606, 4.953], [2.914, 5.938, 2.324], [6.358, 9.519, 5.106], [0.895, 4.595, 6.834], [3.682, 6.326, 6.855], [3.954, 10.641, 5.204], [5.218, 0.241, 7.829], [3.536, 9.373, 10.742], [1.95, 7.08, 4.456], [0.311, 7.559, 7.125], [2.47, 4.158, 4.202], [7.688, 2.309, 3.624], [4.963, 9.077, 7.304], [6.167, 6.298, 7.669], [3.927, 0.088, 2.847], [7.671, 6.773, 1.406], [3.134, 8.344, 8.592], [4.347, 6.799, 11.165], [0.452, 11.201, 5.433], [5.005, 5.388, 4.782], [9.927, 8.485, 1.903], [0.845, 8.375, 9.979], [5.889, 1.958, 5.346], [10.497, 10.027, 8.491], [6.219, 0.16, 3.499], [7.551, 1.894, 7.464], [9.295, 5.548, 7.178], [6.649, 1.537, 10.018], [8.047, 7.803, 7.058], [5.487, 5.881, 2.391], [7.769, 4.434, 9.135], [5.403, 11.09, 0.752], [1.439, 1.686, 6.796], [9.402, 7.286, 9.317], [8.34, 11.056, 9.634], [10.226, 0.25, 2.711], [1.723, 7.552, 0.825], [3.54, 8.993, 2.529], [1.451, 10.317, 1.364], [10.811, 6.335, 4.831], [7.653, 9.412, 0.744], [3.672, 0.377, 10.049], [6.046, 8.591, 2.631], [2.057, 3.216, 9.184], [10.012, 8.935, 5.304], [6.943, 6.788, 10.115], [7.94, 0.728, 1.314], [4.541, 7.969, 4.747], [9.658, 1.913, 10.323], [9.118, 1.032, 5.137], [10.733, 4.365, 9.221], [2.729, 10.88, 7.785], [3.612, 3.713, 6.593], [4.224, 2.863, 10.742], [10.363, 10.521, 0.095]], "Ta": [[5.049, 9.812, 3.746], [7.756, 2.758, 5.534], [1.99, 3.31, 5.839], [4.21, 10.079, 8.916], [8.098, 8.362, 2.304], [10.741, 1.395, 6.09], [2.189, 7.747, 2.635], [7.031, 10.97, 11.236], [10.88, 8.258, 8.703], [3.625, 8.13, 6.492], [10.393, 0.271, 9.789], [6.099, 6.264, 0.4], [0.371, 8.011, 5.2], [7.917, 6.318, 8.461], [2.312, 11.256, 6.048], [8.276, 0.572, 3.141], [10.227, 4.787, 5.754], [10.998, 10.105, 1.827], [7.031, 0.228, 8.167], [4.71, 1.484, 3.998], [5.847, 3.23, 10.058], [2.496, 1.815, 10.309], [5.124, 4.946, 6.859], [2.652, 7.54, 10.401], [4.006, 4.784, 3.274], [8.092, 8.999, 5.662]], "Zr": [[3.353, 10.918, 0.909], [9.329, 3.158, 8.794]]}}, "structure_relaxed_by_dft": {"cubic_cell_side_angstrom": 11.282, "positions_angstrom": {"Ga": [[1.16, 4.648, 8.672], [5.98, 6.871, 3.898]], "O": [[2.426, 1.357, 0.843], [0.042, 2.954, 5.028], [0.537, 8.823, 3.407], [6.311, 4.433, 0.174], [7.727, 7.459, 4.202], [6.758, 4.298, 6.188], [8.314, 9.967, 3.591], [0.95, 0.717, 9.899], [10.271, 1.205, 7.915], [6.047, 10.129, 9.6], [1.687, 9.166, 6.302], [2.151, 5.937, 9.461], [9.508, 3.106, 6.666], [8.856, 4.293, 4.647], [4.578, 3.039, 2.711], [7.981, 10.504, 6.922], [5.169, 3.914, 8.444], [3.106, 1.465, 5.01], [2.77, 6.059, 2.539], [6.328, 9.657, 5.146], [0.893, 4.535, 6.772], [3.67, 6.375, 6.746], [3.616, 10.14, 5.139], [5.246, 0.213, 7.733], [3.556, 9.327, 10.681], [2.149, 7.45, 4.599], [0.191, 7.331, 7.159], [2.488, 3.988, 4.139], [7.676, 2.363, 3.571], [4.901, 9.03, 7.226], [6.067, 6.304, 7.736], [3.926, 0.07, 2.926], [7.682, 6.724, 1.473], [3.1, 8.326, 8.532], [4.365, 6.748, 11.112], [0.367, 11.179, 5.365], [4.967, 5.296, 4.75], [9.907, 8.506, 1.882], [0.833, 8.241, 9.981], [5.852, 2.096, 5.276], [10.534, 9.997, 8.472], [6.213, 0.235, 3.498], [7.53, 1.942, 7.409], [9.227, 5.583, 7.113], [6.638, 1.54, 9.969], [7.929, 7.819, 7.064], [5.422, 5.911, 2.369], [7.724, 4.418, 9.11], [5.409, 11.045, 0.77], [1.378, 1.63, 6.769], [9.342, 7.277, 9.303], [8.356, 11.034, 9.638], [10.221, 0.295, 2.728], [1.814, 7.486, 0.798], [3.645, 8.957, 2.433], [1.528, 10.06, 1.513], [10.961, 6.28, 4.755], [7.65, 9.344, 0.707], [3.705, 0.354, 10.014], [6.088, 8.634, 2.625], [2.045, 3.14, 9.133], [9.97, 8.919, 5.402], [6.958, 6.786, 10.12], [7.943, 0.71, 1.291], [4.676, 7.92, 4.703], [9.684, 1.92, 10.31], [9.028, 1.056, 5.119], [10.716, 4.377, 9.136], [2.773, 10.916, 7.77], [3.55, 3.734, 6.606], [4.225, 2.87, 10.743], [10.43, 10.53, 0.121]], "Ta": [[5.054, 9.799, 3.749], [7.731, 2.84, 5.5], [1.991, 3.212, 5.801], [4.218, 10.02, 8.829], [8.074, 8.344, 2.32], [10.672, 1.404, 6.059], [2.13, 7.927, 2.588], [7.052, 10.918, 11.204], [10.842, 8.201, 8.697], [3.511, 8.178, 6.315], [10.414, 0.268, 9.754], [6.109, 6.258, 0.412], [0.348, 8.001, 5.285], [7.86, 6.324, 8.43], [2.205, 11.153, 6.043], [8.261, 0.609, 3.141], [10.247, 4.815, 5.757], [10.971, 10.096, 1.871], [7.031, 0.279, 8.169], [4.732, 1.585, 3.886], [5.854, 3.252, 10.016], [2.55, 1.789, 10.303], [5.065, 4.98, 6.84], [2.684, 7.493, 10.318], [3.944, 4.817, 3.228], [8.048, 9.041, 5.682]], "Zr": [[3.393, 10.826, 0.907], [9.307, 3.149, 8.782]]}}, "run_times": ["melt and quench on the learned potential PET-MAD-S 1.6 (with VASP's single points, to correct its pressure), 6 runs (101 to 102 atoms): 5,236 to 9,577 s each on 4 vCPUs (AMD EPYC).", "r²SCAN+rVV10 relaxation in VASP, 6 runs (101 to 102 atoms): 679 to 5,922 s each on 16 vCPUs (AMD EPYC, Intel Xeon).", "r²SCAN response to a field in VASP, 4 runs (101 to 102 atoms): 2,133 to 4,031 s each on 16 vCPUs (AMD EPYC).", "r²SCAN response to a field in VASP (again, by damped steps, as the Born charges had missed their sum rule) (102 atoms): 4,583 s on 16 vCPUs (AMD EPYC).", "r²SCAN+rVV10 force constants in VASP, 4 runs (101 to 102 atoms): 1,096 to 1,395 s each on 16 vCPUs (AMD EPYC, Intel Xeon).", "r²SCAN+rVV10 elastic constants in VASP, 5 runs (101 to 102 atoms): 1,713 to 3,175 s each on 16 vCPUs (AMD EPYC).", "HSE06 levels in VASP, 4 runs (101 to 102 atoms): 294 to 849 s each on 16 vCPUs (AMD EPYC, Intel Xeon).", "r²SCAN optical spectrum in VASP, 4 runs (101 to 102 atoms): 775 to 1,277 s each on 16 vCPUs (AMD EPYC).", "r²SCAN+rVV10 elastic constants in VASP, with no result: 2,325 s on 16 vCPUs (AMD EPYC)."]}